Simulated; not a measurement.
{"formula": "Ca3SbAs", "space_group": "Pmmn", "property": "spin–orbit splittings at the band edges", "method": {"name": "r²SCAN with spin–orbit coupling", "program": "dft", "known_error": "In our tests on 11 semiconductors with no atom heavier than tellurium, r²SCAN's split-off energies were typically 5% under the measured ones (in Carrier and Wei, arXiv:cond-mat/0403409), while its gaps are usually too narrow, and its spin splittings have had only one test against measurement (Sakano et al., arXiv:1205.3005)."}, "notes": ["The bands, and so the gap, were made self-consistent with spin–orbit coupling, with no atom moved.", "The crystal has an inversion, which with time reversal keeps every level twofold, so no band's spins are split.", "The remaining notes are on the crystal's structure and ground state.", "Without spin–orbit coupling, a narrow gap in r²SCAN+rVV10 of a compound of Sb, Te, Hg or Tl can be too wide as well as too narrow."], "values": {"r²SCAN_gap_without_the_coupling_eV": 1.04, "r²SCAN_gap_with_the_coupling_eV": 1.0, "valence_top_at": "Γ", "conduction_bottom_at": "Γ", "valence_spin_splitting_meV": 0, "valence_spin_splitting_coefficient_α_eV_Å": 0, "conduction_spin_splitting_meV": 0, "conduction_spin_splitting_coefficient_α_eV_Å": 0}, "structure": {"origin_choice": 2, "cell": {"a": 4.525, "b": 7.194, "c": 9.097}, "sites": [["Ca", "2a", 0.25, 0.25, 0.0707], ["Ca", "4e", 0.25, 0.0124, 0.6632], ["Sb", "2b", 0.25, 0.75, 0.1505], ["As", "2a", 0.25, 0.25, 0.3941]], "relaxed_in": "r²SCAN+rVV10", "starting_structure": "a calculated one from the Alexandria database"}, "ground_state": {"method": "r²SCAN+rVV10", "program": "dft", "energy_above_hull_meV_per_atom": 6, "magnetic_order": "none"}, "notes_on_the_results": {"notes": ["Without the coupling, neither edge is a threefold level that lies clear of the other bands, so no split-off energy is given."]}, "run_times": {"this_property": ["r²SCAN single point, 2 runs (10 atoms): 8 s (36 k-points) and 15 s (120 k-points) on 4 vCPUs (AMD EPYC).", "r²SCAN single point with band energies, 2 runs (10 atoms, 36 k-points): 15 s (bands at 69 k-points) and 16 s (bands at 4 k-points) on 4 vCPUs.", "r²SCAN+SOC single point with band energies (10 atoms, 36 k-points, with a search for the band edges over many further k-points): 15 s on 16 vCPUs (AMD EPYC).", "Together these used 7.6 vCPU-minutes."]}}